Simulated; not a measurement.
{"formula": "Mg(ClO4)2", "space_group": "P2_1/c", "property": "infrared spectrum", "method": {"name": "r²SCAN, from the harmonic vibrations at Γ and the Born charges", "program": "dft", "known_error": "In our tests of r²SCAN on 200 measured infrared and Raman lines of 41 crystals, half of the frequencies were within 1.6% and nine in ten within 7%, soft ones worst, but no intensity was compared with a measurement."}, "notes": ["By symmetry, the optical modes are 15Ag + 15Bg, seen in Raman spectra alone; and 17Au + 16Bu, seen in infrared spectra alone.", "Only a few kinds of bond are examined in naming a mode's motion, so it may also stretch others.", "The lines are at their harmonic, transverse frequencies. Stability away from Γ wasn't calculated. Intensities are areas, averaged over directions and for a mole of the formula as it's written. A relative one has the largest as 100, and is null where symmetry forbids the line. Brackets give the direction of the field that is absorbed. Only the main shares of the kinetic energy are given.", "The remaining notes are on the crystal's structure and ground state.", "The gap in r²SCAN is typically 20 to 30% too narrow, by our tests."], "caution": "Some of these results are doubtful; see the notes after them.", "structure": {"cell": {"a": 4.874, "b": 8.482, "c": 7.865, "beta": 119.54}, "sites": [["Mg", "2a", 0, 0, 0], ["Cl", "4e", 0.308, 0.1705, 0.7491], ["O", "4e", 0.0621, 0.1199, 0.7906], ["O", "4e", 0.2765, 0.1606, 0.2158], ["O", "4e", 0.2882, 0.09, 0.5865], ["O", "4e", 0.388, 0.6441, 0.5749]], "relaxed_in": "r²SCAN", "starting_structure": "a measured one from the Crystallography Open Database"}, "values": {"infrared_active_lines": 33, "strongest_line_cm-1": 1053, "its_intensity_km_per_mol": 1336, "total_intensity_km_per_mol": 5478, "highest_polar_longitudinal_frequency_cm-1": 1291, "lines": [{"frequency_cm-1": 55, "symmetry": "Au (∥ b)", "relative_intensity": 0, "raman_active": false, "kinetic_energy": "O 74%, Cl 21%", "motion": "shifts ClO₄ groups"}, {"frequency_cm-1": 65, "symmetry": "Ag", "relative_intensity": null, "raman_active": true, "kinetic_energy": "O 66%, Cl 34%", "motion": "shifts ClO₄ groups"}, {"frequency_cm-1": 71, "symmetry": "Bg", "relative_intensity": null, "raman_active": true, "kinetic_energy": "O 97%", "motion": "turns ClO₄ groups"}, {"frequency_cm-1": 87, "symmetry": "Bu (⊥ b)", "relative_intensity": 0, "raman_active": false, "kinetic_energy": "O 99%", "motion": "turns ClO₄ groups"}, {"frequency_cm-1": 100, "symmetry": "Ag", "relative_intensity": null, "raman_active": true, "kinetic_energy": "O 74%, Cl 26%", "motion": "shifts ClO₄ groups"}, {"frequency_cm-1": 102, "symmetry": "Au (∥ b)", "relative_intensity": 0, "raman_active": false, "kinetic_energy": "O 90%", "motion": "turns ClO₄ groups"}, {"frequency_cm-1": 114, "symmetry": "Bg", "relative_intensity": null, "raman_active": true, "kinetic_energy": "O 72%, Cl 28%", "motion": "shifts ClO₄ groups"}, {"frequency_cm-1": 115, "symmetry": "Au (∥ b)", "relative_intensity": 0, "raman_active": false, "kinetic_energy": "O 77%, Cl 19%"}, {"frequency_cm-1": 122, "symmetry": "Ag", "relative_intensity": null, "raman_active": true, "kinetic_energy": "O 79%, Cl 21%", "motion": "shifts ClO₄ groups"}, {"frequency_cm-1": 123, "symmetry": "Bu (⊥ b)", "relative_intensity": 1, "raman_active": false, "kinetic_energy": "O 56%, Cl 32%", "motion": "shifts ClO₄ groups"}, {"frequency_cm-1": 128, "symmetry": "Bg", "relative_intensity": null, "raman_active": true, "kinetic_energy": "O 73%, Cl 27%", "motion": "shifts ClO₄ groups"}, {"frequency_cm-1": 145, "symmetry": "Bu (⊥ b)", "relative_intensity": 0, "raman_active": false, "kinetic_energy": "O 93%", "motion": "turns ClO₄ groups"}, {"frequency_cm-1": 146, "symmetry": "Ag", "relative_intensity": null, "raman_active": true, "kinetic_energy": "O 93%", "motion": "turns ClO₄ groups"}, {"frequency_cm-1": 146, "symmetry": "Bg", "relative_intensity": null, "raman_active": true, "kinetic_energy": "O 77%, Cl 23%", "motion": "shifts ClO₄ groups"}, {"frequency_cm-1": 147, "symmetry": "Au (∥ b)", "relative_intensity": 3, "raman_active": false, "kinetic_energy": "O 69%, Mg 18%"}, {"frequency_cm-1": 156, "symmetry": "Au (∥ b)", "relative_intensity": 0, "raman_active": false, "kinetic_energy": "O 78%", "motion": "turns ClO₄ groups"}, {"frequency_cm-1": 172, "symmetry": "Bg", "relative_intensity": null, "raman_active": true, "kinetic_energy": "O 93%", "motion": "turns ClO₄ groups"}, {"frequency_cm-1": 174, "symmetry": "Bu (⊥ b)", "relative_intensity": 2, "raman_active": false, "kinetic_energy": "O 91%", "motion": "turns ClO₄ groups"}, {"frequency_cm-1": 184, "symmetry": "Ag", "relative_intensity": null, "raman_active": true, "kinetic_energy": "O 98%", "motion": "turns ClO₄ groups"}, {"frequency_cm-1": 203, "symmetry": "Ag", "relative_intensity": null, "raman_active": true, "kinetic_energy": "O 87%", "motion": "turns ClO₄ groups"}, {"frequency_cm-1": 250, "symmetry": "Bg", "relative_intensity": null, "raman_active": true, "kinetic_energy": "O 82%, Cl 18%"}, {"frequency_cm-1": 271, "symmetry": "Au (∥ b)", "relative_intensity": 3, "raman_active": false, "kinetic_energy": "Mg 83%", "motion": "stretches Mg–O"}, {"frequency_cm-1": 274, "symmetry": "Bu (⊥ b)", "relative_intensity": 22, "raman_active": false, "kinetic_energy": "Mg 81%, O 17%", "motion": "stretches Mg–O"}, {"frequency_cm-1": 310, "symmetry": "Bu (⊥ b)", "relative_intensity": 12, "raman_active": false, "kinetic_energy": "Mg 80%, O 19%", "motion": "stretches Mg–O"}, {"frequency_cm-1": 312, "symmetry": "Au (∥ b)", "relative_intensity": 7, "raman_active": false, "kinetic_energy": "Mg 77%, O 23%", "motion": "stretches Mg–O"}, {"frequency_cm-1": 332, "symmetry": "Au (∥ b)", "relative_intensity": 16, "raman_active": false, "kinetic_energy": "Mg 71%, O 26%", "motion": "stretches Mg–O"}, {"frequency_cm-1": 348, "symmetry": "Bu (⊥ b)", "relative_intensity": 13, "raman_active": false, "kinetic_energy": "Mg 78%, O 19%", "motion": "stretches Mg–O"}, {"frequency_cm-1": 450, "symmetry": "Au (∥ b)", "relative_intensity": 0, "raman_active": false, "kinetic_energy": "O 97%", "motion": "bends ClO₄ groups"}, {"frequency_cm-1": 450, "symmetry": "Ag", "relative_intensity": null, "raman_active": true, "kinetic_energy": "O 99%", "motion": "bends ClO₄ groups"}, {"frequency_cm-1": 455, "symmetry": "Bu (⊥ b)", "relative_intensity": 0, "raman_active": false, "kinetic_energy": "O 96%", "motion": "bends ClO₄ groups"}, {"frequency_cm-1": 456, "symmetry": "Bg", "relative_intensity": null, "raman_active": true, "kinetic_energy": "O 100%", "motion": "bends ClO₄ groups"}, {"frequency_cm-1": 473, "symmetry": "Bg", "relative_intensity": null, "raman_active": true, "kinetic_energy": "O 100%", "motion": "bends ClO₄ groups"}, {"frequency_cm-1": 478, "symmetry": "Bu (⊥ b)", "relative_intensity": 0, "raman_active": false, "kinetic_energy": "O 99%", "motion": "bends ClO₄ groups"}, {"frequency_cm-1": 481, "symmetry": "Au (∥ b)", "relative_intensity": 0, "raman_active": false, "kinetic_energy": "O 95%", "motion": "bends ClO₄ groups"}, {"frequency_cm-1": 481, "symmetry": "Ag", "relative_intensity": null, "raman_active": true, "kinetic_energy": "O 100%", "motion": "bends ClO₄ groups"}, {"frequency_cm-1": 611, "symmetry": "Ag", "relative_intensity": null, "raman_active": true, "kinetic_energy": "O 75%, Cl 25%", "motion": "bends ClO₄ groups"}, {"frequency_cm-1": 614, "symmetry": "Bu (⊥ b)", "relative_intensity": 7, "raman_active": false, "kinetic_energy": "O 74%, Cl 25%", "motion": "bends ClO₄ groups"}, {"frequency_cm-1": 617, "symmetry": "Ag", "relative_intensity": null, "raman_active": true, "kinetic_energy": "O 77%, Cl 23%", "motion": "bends ClO₄ groups"}, {"frequency_cm-1": 620, "symmetry": "Bg", "relative_intensity": null, "raman_active": true, "kinetic_energy": "O 76%, Cl 24%", "motion": "bends ClO₄ groups"}, {"frequency_cm-1": 622, "symmetry": "Bg", "relative_intensity": null, "raman_active": true, "kinetic_energy": "O 80%, Cl 20%", "motion": "bends ClO₄ groups"}, {"frequency_cm-1": 622, "symmetry": "Au (∥ b)", "relative_intensity": 0, "raman_active": false, "kinetic_energy": "O 76%, Cl 22%", "motion": "bends ClO₄ groups"}, {"frequency_cm-1": 623, "symmetry": "Au (∥ b)", "relative_intensity": 3, "raman_active": false, "kinetic_energy": "O 75%, Cl 23%", "motion": "bends ClO₄ groups"}, {"frequency_cm-1": 626, "symmetry": "Bu (⊥ b)", "relative_intensity": 2, "raman_active": false, "kinetic_energy": "O 76%, Cl 21%", "motion": "bends ClO₄ groups"}, {"frequency_cm-1": 640, "symmetry": "Ag", "relative_intensity": null, "raman_active": true, "kinetic_energy": "O 77%, Cl 23%", "motion": "bends ClO₄ groups"}, {"frequency_cm-1": 647, "symmetry": "Bg", "relative_intensity": null, "raman_active": true, "kinetic_energy": "O 81%, Cl 19%", "motion": "bends ClO₄ groups"}, {"frequency_cm-1": 648, "symmetry": "Bu (⊥ b)", "relative_intensity": 8, "raman_active": false, "kinetic_energy": "O 74%, Cl 23%", "motion": "bends ClO₄ groups"}, {"frequency_cm-1": 651, "symmetry": "Au (∥ b)", "relative_intensity": 0, "raman_active": false, "kinetic_energy": "O 77%, Cl 21%", "motion": "bends ClO₄ groups"}, {"frequency_cm-1": 977, "symmetry": "Bu (⊥ b)", "relative_intensity": 11, "raman_active": false, "kinetic_energy": "O 96%", "motion": "stretches Cl–O symmetrically"}, {"frequency_cm-1": 979, "symmetry": "Bg", "relative_intensity": null, "raman_active": true, "kinetic_energy": "O 99%", "motion": "stretches Cl–O symmetrically"}, {"frequency_cm-1": 980, "symmetry": "Au (∥ b)", "relative_intensity": 0, "raman_active": false, "kinetic_energy": "O 97%", "motion": "stretches Cl–O symmetrically"}, {"frequency_cm-1": 984, "symmetry": "Ag", "relative_intensity": null, "raman_active": true, "kinetic_energy": "O 97%", "motion": "stretches Cl–O symmetrically"}, {"frequency_cm-1": 1040, "symmetry": "Ag", "relative_intensity": null, "raman_active": true, "kinetic_energy": "O 60%, Cl 40%", "motion": "stretches Cl–O antisymmetrically"}, {"frequency_cm-1": 1052, "symmetry": "Bg", "relative_intensity": null, "raman_active": true, "kinetic_energy": "O 57%, Cl 43%", "motion": "stretches Cl–O antisymmetrically"}, {"frequency_cm-1": 1053, "symmetry": "Bu (⊥ b)", "relative_intensity": 100, "raman_active": false, "kinetic_energy": "O 60%, Cl 40%", "motion": "stretches Cl–O antisymmetrically"}, {"frequency_cm-1": 1063, "symmetry": "Ag", "relative_intensity": null, "raman_active": true, "kinetic_energy": "O 58%, Cl 42%", "motion": "stretches Cl–O antisymmetrically"}, {"frequency_cm-1": 1073, "symmetry": "Au (∥ b)", "relative_intensity": 1, "raman_active": false, "kinetic_energy": "O 58%, Cl 41%", "motion": "stretches Cl–O antisymmetrically"}, {"frequency_cm-1": 1095, "symmetry": "Au (∥ b)", "relative_intensity": 92, "raman_active": false, "kinetic_energy": "O 56%, Cl 43%", "motion": "stretches Cl–O antisymmetrically"}, {"frequency_cm-1": 1098, "symmetry": "Bu (⊥ b)", "relative_intensity": 44, "raman_active": false, "kinetic_energy": "O 58%, Cl 42%", "motion": "stretches Cl–O antisymmetrically"}, {"frequency_cm-1": 1192, "symmetry": "Bg", "relative_intensity": null, "raman_active": true, "kinetic_energy": "O 57%, Cl 43%", "motion": "stretches Cl–O antisymmetrically"}, {"frequency_cm-1": 1238, "symmetry": "Bu (⊥ b)", "relative_intensity": 48, "raman_active": false, "kinetic_energy": "O 60%, Cl 40%", "motion": "stretches Cl–O antisymmetrically"}, {"frequency_cm-1": 1248, "symmetry": "Au (∥ b)", "relative_intensity": 12, "raman_active": false, "kinetic_energy": "O 59%, Cl 41%", "motion": "stretches Cl–O antisymmetrically"}, {"frequency_cm-1": 1252, "symmetry": "Ag", "relative_intensity": null, "raman_active": true, "kinetic_energy": "O 59%, Cl 41%", "motion": "stretches Cl–O antisymmetrically"}, {"frequency_cm-1": 1285, "symmetry": "Bg", "relative_intensity": null, "raman_active": true, "kinetic_energy": "O 57%, Cl 43%", "motion": "stretches Cl–O antisymmetrically"}]}, "ground_state": {"method": "r²SCAN", "program": "dft", "energy_above_hull_meV_per_atom": 83, "magnetic_order": "none"}, "notes_on_the_results": {"notes": ["The second strongest line, at 1095 cm⁻¹, is 92% as strong as the strongest, so a small error could make them change places.", "The Born charges, as means over directions and each element's atoms, are 2.45 for Mg, 3.49 for Cl and −1.18 for O. A line's dipole needn't follow from the mean Born charges, since their principal values run from −2.34 to −0.58 for O."]}, "run_times": {"this_property": ["r²SCAN DFPT Γ-point phonons, permittivity and Born charges with their ground state (22 atoms, 36 k-points, further k-points of its own for the field's response): 37 s on 16 vCPUs (AMD EPYC)."]}}